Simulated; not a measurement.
{"formula": "MgRuAs", "space_group": "Pnma", "property": "relaxed structure and formation energy", "method": {"name": "r²SCAN", "program": "dft", "known_error": "On compounds other than oxides and halides in our tests, it missed measured formation enthalpies by 0.06 eV per atom and volumes by 1.6% on average. Its competing phases and elements may have used any of our builds. Put on one zero, their energies agreed within 0.13 meV per atom in nine of ten, but about one magnetic run in fifty ended in another state."}, "notes": ["A learned potential took the relaxation's first steps, and DFT finished it. No distortion of lower symmetry was looked for, except any that an order of spins or orbitals brings, so the crystal may be unstable against one.", "The hull is built from a list of measured and predicted phases of these elements, in the same method. Most of those were relaxed by a learned potential and then loosely by DFT, which in a few left the potential's cell as it was.", "In our tests the cohesive energies of 22 transition metals missed by 0.4 eV per atom on average, and a compound carries its elements' errors in proportion.", "The states at the Fermi level are averaged over about 0.1 eV.", "The formation energy is relative to hcp Mg, hcp Ru and black As (not its usual form)."], "structure": {"cell": {"a": 6.636, "b": 4.058, "c": 7.176}, "sites": [["Mg", "4c", 0.0157, 0.25, 0.1665], ["Ru", "4c", 0.1516, 0.25, 0.5424], ["As", "4c", 0.2904, 0.25, 0.8638]], "relaxed_in": "r²SCAN", "before_relaxation": {"source": "a calculated one from the Alexandria database", "space_group": "Pnma", "cell": {"a": 6.679, "b": 4.108, "c": 7.219}, "sites": [["Mg", "4c", 0.0151, 0.25, 0.1667], ["Ru", "4c", 0.1521, 0.25, 0.5418], ["As", "4c", 0.2906, 0.25, 0.8637]]}}, "values": {"formation_energy_eV_per_atom": -0.46, "energy_above_hull_meV_per_atom": 56, "cohesive_energy_eV_per_atom": 4.09, "band_gap_eV": 0.0, "states_at_fermi_level_per_eV_per_atom": 0.44, "unenhanced_sommerfeld_coefficient_mJ_per_K2_per_mol_of_atoms": 1.04, "density_g_per_cm3": 6.89, "volume_Å3_per_atom": 16.1, "magnetic_order": "none", "dimensions_of_bonding": 3, "is_polar": false, "nearest_neighbours_Å": {"Ru–As": 2.43, "Mg–As": 2.79}, "neighbours": {"Mg": "5 As (2 at 2.79, 1 at 2.84 and 2 at 2.88 Å), 6 Ru (2 at 2.84, 2 at 3.12 and 2 at 3.13 Å) and 2 Mg at 3.14 Å", "Ru": "4 As (2 at 2.43, 1 at 2.48 and 1 at 2.49 Å), 6 Mg (2 at 2.84, 2 at 3.12 and 2 at 3.13 Å) and 2 Ru at 2.92 Å [RuAs₄ tetrahedron, angles 96 to 116°]", "As": "4 Ru (2 at 2.43, 1 at 2.48 and 1 at 2.49 Å) and 5 Mg (2 at 2.79, 1 at 2.84 and 2 at 2.88 Å)"}, "lowest_mixture_of_other_formulas": [{"formula": "Mg3As2", "space_group": "Ia-3", "share_of_atoms": 0.556, "formation_energy_eV_per_atom": -0.794, "structure_is_from": "the Materials Project"}, {"formula": "Ru", "share_of_atoms": 0.278}, {"formula": "RuAs2", "space_group": "Pnnm", "share_of_atoms": 0.167, "formation_energy_eV_per_atom": -0.451, "structure_is_from": "the Materials Project"}], "energy_above_that_mixture_meV_per_atom": 56}, "notes_on_the_results": {"notes": ["Through its 5 As, Mg shares edges with 6 Mg and 6 Ru, and corners with 8 Mg (Mg–As–Mg 133 to 143°) and 8 Ru. Through its 4 As, Ru shares edges with 6 Mg and 2 Ru, and corners with 8 Mg and 8 Ru (Ru–As–Ru 113 to 127°).", "Another structure of this formula, one from Alexandria in space group P4/nmm, is level with the crystal, and its volume is about 6% larger.", "No lower state came from starting with parallel or opposed spins."]}, "run_times": {"relaxation_and_ground_state": ["The learned potential PET-MAD, first guess at the structure, which DFT may not use (12 atoms): 12 s on 4 vCPUs (AMD EPYC).", "r²SCAN single point, 10 runs (12 atoms): from 11 s to 33 s (both of those: 168 k-points, spin-polarised, light settings) on 4 vCPUs (AMD EPYC), summing to 3.2 min.", "r²SCAN single point, 3 runs (spin-polarised, light settings): from 10 s (12 atoms, 168 k-points) to 20 s (24 atoms, 96 k-points) on 16 vCPUs (AMD EPYC), summing to 45 s.", "r²SCAN relaxation (12 atoms, 224 k-points, 6 steps): 11 s on 16 vCPUs (AMD EPYC).", "r²SCAN single point with band energies (12 atoms, 224 k-points, bands at 222 k-points): 13 s on 16 vCPUs (AMD EPYC).", "Together these used 32 vCPU-minutes."]}}